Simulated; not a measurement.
{"formula": "Bi2CrPaO6", "space_group": "P1", "property": "altermagnetism and spin splitting", "method": {"name": "r²SCAN+U (U = 1 eV on Cr)", "program": "dft", "known_error": "Its classing of a given order agreed with a second analysis for all 137 antiferromagnets in our tests, so it is as sure as the calculated order and structure."}, "notes": ["The values leave out spin–orbit coupling.", "The remaining notes are on the crystal's structure and ground state.", "Few compounds of Pa have been made, so a missing competing phase is likelier than usual.", "In our tests on oxides, the gap in r²SCAN with a U missed measured ones by 0.5 eV on average, and was about as often too wide as too narrow.", "With spin–orbit coupling a gap in r²SCAN+U is usually too narrow, so it needn't be nearer the real one than the gap without.", "r²SCAN+U can choose the wrong magnetic order, or give one to a crystal that really has none."], "caution": "The crystal's structure or ground state is in some doubt; see the notes after the results.", "values": {"is_altermagnet": false, "largest_spin_moment_within_a_sphere_μB": 2.62}, "structure": {"cell": {"a": 5.655, "b": 5.259, "c": 6.576, "alpha": 73.33, "beta": 63.93, "gamma": 84.19}, "sites": [["Bi", "1a", 0, 0, 0], ["Bi", "1a", 0.4276, 0.4519, 0.1996], ["Cr", "1a", 0.176, 0.5734, 0.6332], ["Pa", "1a", 0.6767, 0.0642, 0.6268], ["O", "1a", 0.3598, 0.8441, 0.664], ["O", "1a", 0.3388, 0.2925, 0.8045], ["O", "1a", 0.6387, 0.8152, 0.9818], ["O", "1a", 0.7678, 0.2632, 0.2346], ["O", "1a", 0.924, 0.2756, 0.7235], ["O", "1a", 0.9836, 0.8321, 0.479]], "relaxed_in": "r²SCAN+U (U = 1 eV on Cr)", "starting_structure": "a calculated one from the Alexandria database"}, "ground_state": {"method": "r²SCAN+U", "program": "dft", "energy_above_hull_meV_per_atom": 290, "magnetic_order": "antiferromagnetic"}, "notes_on_the_results": {"notes": ["In the calculated order, spins are opposed in all of the Cr–Cr pairs at 5.26 Å and in all at 5.66 Å. The real crystal's pattern can be another.", "It isn't an altermagnet, since a translation takes one spin's atoms to the other's, which makes the two spins' bands the same at every k-point. None of the orders that were searched is one.", "The remaining notes are on the crystal's structure and ground state.", "The crystal's relaxation moved far from the starting structure."]}}